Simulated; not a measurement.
{"formula": "SrMg30FeO32", "space_group": "P4/mmm", "property": "effective masses", "method": {"name": "r²SCAN+U without spin–orbit coupling or phonons, as the bare bands' conductivity masses, averaged over each edge's carriers at 300 K", "program": "The DFT code and BoltzTraP2 26.3.1"}, "notes": ["A carrier's mass is the harmonic mean over directions.", "The distance to the next band is the least at one k-point, among the states within 0.1 eV of the edge.", "A density-of-states mass is that of one band with both spins which would hold as many carriers.", "The moments are held in their order, which a real crystal may have lost at 300 K. Another order, even of nearly the same energy, can halve or double a heavy mass.", "Values are capped at 50 mₑ. A heavier mass is only rough, and the interpolation's noise can make it far too light.", "The calculated cell is nearly 32 copies of a smaller one. That folds the bands, so the next band can be the same one, brought from another wavevector.", "These masses can depend strongly on the U, and with the same U two codes differed by a quarter in one of our tests. Real carriers in such a crystal may hop as small polarons, which are left out.", "The remaining notes are on the crystal's structure and ground state.", "In our tests on oxides, the gap in r²SCAN with a U missed measured ones by 0.5 eV on average, and was about as often too wide as too narrow.", "r²SCAN+U can choose the wrong magnetic order, or give one to a crystal that really has none."], "caution": "Some of these results are doubtful; see the notes after them.", "values": {"electron_mass_mₑ": 0.38, "electron_masses_by_direction_mₑ": {"in the ab plane": 0.37, "along c": 0.39}, "electron_density_of_states_mass_mₑ": 0.31, "effective_density_of_conduction_states_at_300_K_per_cm3": 4.4e+18, "distance_to_the_next_conduction_band_of_its_spin_eV": 0.26, "distance_to_the_conduction_bottom_of_the_other_spin_eV": 0.02, "hole_mass_mₑ": "over 50", "hole_masses_by_direction_mₑ": {"in the ab plane": "over 50", "along c": "over 50"}, "hole_density_of_states_mass_mₑ": 13, "effective_density_of_valence_states_at_300_K_per_cm3": 1.2e+21, "distance_to_the_next_valence_band_of_its_spin_eV": 2.1, "distance_to_the_valence_top_of_the_other_spin_eV": 0.35}, "structure": {"cell": {"a": 8.518, "c": 8.484}, "sites": [["Sr", "1a", 0, 0, 0], ["Mg", "1c", 0.5, 0.5, 0], ["Mg", "1d", 0.5, 0.5, 0.5], ["Mg", "2e", 0, 0.5, 0.5], ["Mg", "2f", 0, 0.5, 0], ["Mg", "4j", 0.2552, 0.2552, 0], ["Mg", "4k", 0.2501, 0.2501, 0.5], ["Mg", "8s", 0.257, 0, 0.255], ["Mg", "8t", 0.2508, 0.5, 0.2509], ["Fe", "1b", 0, 0, 0.5], ["O", "2g", 0, 0, 0.2697], ["O", "2h", 0.5, 0.5, 0.2506], ["O", "4i", 0, 0.5, 0.2524], ["O", "4l", 0.2702, 0, 0], ["O", "4m", 0.2608, 0, 0.5], ["O", "4n", 0.2539, 0.5, 0], ["O", "4o", 0.2519, 0.5, 0.5], ["O", "8r", 0.2494, 0.2494, 0.2498]], "relaxed_in": "r²SCAN+U (U = 2.5 eV on Fe)", "starting_structure": "a calculated one from the Materials Project"}, "ground_state": {"method": "r²SCAN+U", "program": "dft", "energy_above_hull_meV_per_atom": 49, "magnetic_order": "ferromagnetic", "kind_of_order_is_decided_in_this_method": false}, "notes_on_the_results": {"notes": ["Holes: 190 mₑ in the ab plane and over 100000 along c, with a harmonic mean of 280. Their density-of-states mass, that of one band with both spins which would hold as many carriers as all their valleys do, is 13.3 mₑ. At the edge's own wavevector, the next band of its spin lies 2.30 eV lower. Among the states within 0.1 eV of the edge, that vertical distance falls to about 2.10 eV. The other spin's edge lies about 0.35 eV lower.", "The remaining notes are on the crystal's structure and ground state.", "The lowest calculated mixture of competing phases rests on the fitted energy of Fe, with which that metal's compounds are usually off by 0.1 eV for each of its atoms, and seldom by over 0.3. Alloys and other metal-rich compounds of Fe are left out in r²SCAN+U, and one of them might lower the mixture.", "The magnetic order is undecided, since the lowest states are too close to rank with confidence. The spins lie 8.5 Å or more apart and hardly couple, so they would be paramagnetic at all but the lowest temperatures."], "on_the_method": {"known_error": "We have no test on magnets or on bands as narrow as its holes', whose masses depend strongly on the functional and the U, and whose real carriers often hop as small polarons."}}, "run_times": {"this_property": ["r²SCAN+U single point with band energies, 7 runs (64 atoms, 54 k-points, spin-polarised): from 66 s (bands at 18 k-points) to 7.1 min (bands at 160 k-points) on 16 vCPUs (Intel Xeon), summing to 29 min.", "BoltzTraP2, band interpolation and Boltzmann transport (64 atoms, 6 bands, 143 irreducible k-points): 2 s on 4 vCPUs (AMD EPYC).", "Together these used 7.7 vCPU-hours."]}}